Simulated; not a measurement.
{"formula": "HfPd6Al5", "space_group": "Immm", "property": "electric field gradients and quadrupole couplings", "method": {"name": "r²SCAN", "program": "our DFT code", "known_error": "In our tests on 74 crystals, 83 quadrupole couplings of various elements lay typically 10% from the measured ones, and within 25% four times in five, though small ones can be far off."}, "notes": ["The gradients are for atoms at rest. Vzz is the tensor's principal value of largest size. A coupling is the size of eQVzz/h, for the isotope's tabulated quadrupole moment Q (Stone, IAEA, INDC(NDS)-0833, 2021). A site's number counts its element's sites in the structure's order.", "Spin–orbit coupling is left out, which can move the gradients at and beside Hf. In our tests it moved some heavy elements' by next to nothing, and Bi's in Bi₂Se₃ by over half."], "caution": "Some of these results are doubtful; see the notes after them.", "values": {"sites": {"Hf": {"Vzz_1e21_V_per_m2": -3.96, "asymmetry": 0.68, "isotope": "177Hf", "quadrupole_coupling_size_MHz": 323, "highest_NQR_line_MHz": 65.8}, "Pd1": {"Vzz_1e21_V_per_m2": 1.46, "asymmetry": 0.67, "isotope": "105Pd", "quadrupole_coupling_size_MHz": 23.3, "highest_NQR_line_MHz": 6.52}, "Pd2": {"Vzz_1e21_V_per_m2": 2.29, "asymmetry": 0.23, "isotope": "105Pd", "quadrupole_coupling_size_MHz": 36.5, "highest_NQR_line_MHz": 10.8}, "Al1": {"Vzz_1e21_V_per_m2": -1.86, "asymmetry": 0.49, "Vzz_axis": "along b", "isotope": "27Al", "quadrupole_coupling_size_MHz": 6.61, "highest_NQR_line_MHz": 1.9}, "Al2": {"Vzz_1e21_V_per_m2": 0.23, "asymmetry": 0.12, "Vzz_axis": "along b", "isotope": "27Al", "quadrupole_coupling_size_MHz": 0.817, "highest_NQR_line_MHz": 0.244}, "Al3": {"Vzz_1e21_V_per_m2": 0.84, "asymmetry": 0.8, "Vzz_axis": "along b", "isotope": "27Al", "quadrupole_coupling_size_MHz": 2.98, "highest_NQR_line_MHz": 0.815}}}, "structure": {"cell": {"a": 4.378, "b": 6.256, "c": 13.105}, "sites": [["Hf", "2a", 0, 0, 0], ["Pd", "4h", 0, 0.2378, 0.5], ["Pd", "8l", 0, 0.2549, 0.1697], ["Al", "2d", 0.5, 0, 0.5], ["Al", "4i", 0, 0, 0.3321], ["Al", "4j", 0.5, 0, 0.1658]], "relaxed_in": "r²SCAN", "starting_structure": "a calculated one from the Alexandria database"}, "ground_state": {"method": "r²SCAN", "program": "our DFT code", "energy_above_hull_meV_per_atom": 63, "magnetic_order": "none"}, "notes_on_the_results": {"notes": ["By Löwdin's projections, Al1's p orbital along the axis of Vzz holds 0.95 electrons, and the two across it 0.73 each on average; Al2's p orbital along the axis of Vzz holds 0.74 electrons, and the two across it 0.76 each on average; Al3's p orbital along the axis of Vzz holds 0.73 electrons, and the two across it 0.83 each on average. These counts move charge from anions to cations, so they compare only between sites with like neighbours, and to about 0.03 electron. In our tests such counts followed large changes of a gradient, but not always those of about 10%.", "The gradient at Pd1 and Pd2 is what is left of large parts that cancel. In our repeats of gradients over 0.3 × 10²¹ V/m² that passed our other checks, our DFT code's and VASP's sizes differed by over a quarter at 3 of 36 sites of Pd and 12 of 55 of Pt.", "At Hf, Pd1 and Pd2, a coarser mesh of k-points may change the gradient by up to a quarter, or by 0.04 × 10²¹ V/m² where it is small.", "Where the asymmetry is near 1, Vzz's sign and axis say little."]}, "run_times": {"this_property": ["Our DFT code, r²SCAN single point with electric field gradients (12 atoms, 1,080 k-points): 15 s on 16 vCPUs (AMD EPYC).", "Our DFT code, r²SCAN single point with electric field gradients (12 atoms, 480 k-points): 27 s on 4 vCPUs (AMD EPYC).", "Our DFT code, r²SCAN single point (12 atoms, 480 k-points): 34 s on 4 vCPUs (AMD EPYC).", "Together these used 8.1 vCPU-minutes."]}}